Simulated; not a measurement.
{"series": "A film of tetragonal (P4mm) PbTiO₃ (001), 13 cation planes thick, ending in TiO₂, at the polar bulk's lattice, between two like electrodes", "what_changes": "both electrodes", "about": "These values are gathered from the members' own records, and the series may have further members that aren't given here. A pair of members is compared in the methods that have both. The methods disagree on it if two put it in opposite orders, each by more than any stated margin, and it's otherwise too close to tell if one is within that margin. Signs are counted likewise. A percentage is null where the mean size is within the margin. Agreement between methods doesn't show that they're right.", "quantities": [{"quantity": "the upward polarisation in the film's middle, as a share of the bulk's at the same strain, after relaxing from the upward state", "methods_and_checks": ["Each is a shorted, periodic stack at 0 K, relaxed in r²SCAN+rVV10 in VASP from one domain, with interfaces that the learned potential PET-MAD proposed. The other methods are single points on that structure. The electrodes are strained onto the film, by amounts and in cells that can differ between members. An alloy is one ordered arrangement. A stack with an electrode of pure Fe, Co or Ni has collinear spin, and any other has no spin, even if it's magnetic. The barriers' changes on switching also miss our mark. Eight are a mean of 0.7 eV (130%) from measured ones, which is worse than guessing no change. SrRuO₃'s screening length on BaTiO₃ is 2.1 and 3.4 times two measured ones. An electrode twice as thick moved two stacks' changes by 0.05 eV (14 and 10%). Faces of nearly the same energy can have very different barriers, and the search can miss a lower one. Between HfO₂, Hf₀.₅Zr₀.₅O₂ and ZrO₂ on one electrode, beyond the usual shift between those films, 30% of the barriers differed by over 0.25 eV (14% of their mean), and the worst by 2.5 eV, which can reverse the change on switching. So such a difference may come from the face that was found, and not from the film or electrode."], "members": [{"member": "Pt(001)", "note": "Its cell has 15 Å², with an electrode strained by up to 1%. It has doubts on carriers that may spill into the film in r²SCAN+rVV10.", "r²SCAN+rVV10": 0.91}, {"member": "SrO-ended SrRuO₃(001)", "note": "Its cell has 15 Å², with an electrode strained by up to 1%. Polarised upwards: Its middle lost most of its polarisation across the film. It has doubts on spin and a band edge that may pin a lower method.", "r²SCAN+rVV10": 0.21}]}]}